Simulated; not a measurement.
{"formula": "Na(BF4)2", "space_group": "C2/m", "property": "magnetic ground state among collinear orders", "method": {"name": "r²SCAN+rVV10", "program": "dft", "known_error": "On insulators without a U in our tests, it told rightly whether a magnet has a net moment or is an antiferromagnet in 124 of 135, missed measured ordered moments by 0.4 μB on average, and gave an order to 9 of 22 that really have none. Its competing phases and elements may have used any of our builds. Put on one zero, their energies agreed within 0.13 meV per atom in nine of ten, but about one magnetic run in fifty ended in another state."}, "notes": ["The moments are spins alone, and a site's is that within a sphere whose radius is about 0.4 of its atom's shortest bond.", "A label such as F1 counts that element's sites, in the structure's order.", "Where the moments lie on non-metals, the gap in r²SCAN+rVV10 can be far narrower than a hybrid functional's."], "caution": "Some of these results are doubtful; see the notes after them.", "structure": {"cell": {"a": 7.059, "b": 7.386, "c": 5.47, "beta": 111.25}, "sites": [["Na", "2a", 0, 0, 0], ["B", "4i", 0.2549, 0, 0.6853], ["F", "4i", 0.2282, 0, 0.4235], ["F", "4i", 0.482, 0, 0.8118], ["F", "8j", 0.1836, 0.1528, 0.7656]], "relaxed_in": "r²SCAN+rVV10", "starting_structure": "a calculated one from the Alexandria database"}, "values": {"magnetic_order": "ferromagnetic", "kind_of_order_is_decided_in_this_method": false, "net_moment_μB_per_formula_unit": 1.0, "magnetisation_T": 0.088, "site_moments_μB": {"F1": 0.05, "F2": 0.38}, "list_of_orders": [{"order": "parallel spins", "energy_meV_per_magnetic_atom": 0}, {"order": "spins opposed in none of the F2–F2 pairs at 3.51 Å and all at 5.11 Å", "energy_meV_per_magnetic_atom": 0.0}, {"order": "spins opposed in none of the F2–F2 pairs at 3.51 Å and half at 5.11 Å", "energy_meV_per_magnetic_atom": 0.0}, {"order": "spins opposed in all of the F2–F2 pairs at 3.51 Å and half at 5.11 Å", "energy_meV_per_magnetic_atom": 0.4}]}, "ground_state": {"method": "r²SCAN+rVV10", "program": "dft", "energy_above_hull_meV_per_atom": 75}, "notes_on_the_results": {"notes": ["By their coarse meshes of k-points, the list's energies can be several meV off.", "The lowest orders that were compared lie within 1 meV per magnetic atom of each other, so in this method the crystal would order only below about 10 K, if at all, unless other pairs of spins couple more strongly.", "Started from a learned potential's guess instead, DFT relaxes the crystal into another form, with space group R-3m and 11.72 Å³ per atom, which is 11 meV per atom lower, and which the energy above the hull doesn't count. That form is ferromagnetic, with moments of up to 0.14 μB within atomic spheres.", "The magnetic order is undecided, since the lowest states are too close to rank with confidence. One of them has opposed spins and no net moment, and the values are for another.", "This is the lowest state found from 18 collinear starts. The list's distances and energies, per magnetic atom, are from rougher runs with fewer k-points, on the structure relaxed from parallel spins. With the full k-points, and relaxed only where that promised a gain, the best other state lies within 0.1 meV per magnetic atom of it. The list leaves out further states, from +0.4 up. The atoms that count as magnetic here are 1/4 of the F."]}}